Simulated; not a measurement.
{"formula": "RbCr5Se8", "space_group": "C2/m", "property": "phonon spectrum", "method": {"name": "harmonic phonons by finite displacements in r²SCAN", "program": "The DFT code for the forces and phonopy 4.13 for the interpolation, with our own scripts for the force constants and sums", "known_error": "In our tests of r²SCAN on magnetic insulators, mostly with a U, the highest optical frequency at Γ, without any longitudinal shift, was typically 1% from the measured one and at worst 35% (17 crystals), and the entropy, which lacks the spins' part, up to 22% too low (4)."}, "notes": ["The force constants are from frozen waves at 6 distinct wavevectors, on a superlattice that is at least 7 Å across.", "On a superlattice under 10 Å across the displacements may be off by 5% or more, since it has few of the long waves on which they rest.", "The sums over the modes are given whether or not the crystal survives to each temperature, and leave out anharmonicity, thermal expansion and the spins' part.", "An instability between the calculated wavevectors could be missed, as could a weak one to a uniform strain.", "The Debye temperature is that of a Debye spectrum with the same mean frequency, and can lie far from the usual one, which rests on the sound waves.", "The dispersion's lines are in the reciprocal axes of the conventional cell, and run from Γ up to the wave that doubles the primitive cell. A point with * is interpolated, which is least sure for the lowest branches, and can make a real mode imaginary. On a superlattice under 10 Å across, a low mode with * can be off by half or more, as one was in our test of HfVGe. Without the LO–TO splitting, its longitudinal modes may be too low at ζ = 0, and any interpolated point is less sure.", "Wavevectors q are in the reciprocal axes of the conventional cell.", "The remaining notes are on the crystal's structure and ground state.", "r²SCAN can choose the wrong magnetic order, or give one to a crystal that really has none."], "caution": "Some of these results are doubtful; see the notes after them.", "values": {"has_imaginary_modes": false, "highest_frequency_cm-1": 296, "optical_frequencies_at_gamma_cm-1": [44, 52, 68, 71, 73, 87, 92, 103, 107, 108, 114, 122, 125, 136, 142, 143, 144, 160, 164, 164, 168, 179, 182, 198, 224, 229, 230, 230, 234, 239, 241, 242, 250, 266, 273, 276, 286, 287, 295], "frequencies_at_zone_boundary_cm-1": {"q = (1/2, 1/2, 1/2)": [27, 58, 90, 96, 102, 107, 109, 112, 113, 118, 119, 121, 127, 136, 137, 141, 146, 147, 154, 157, 163, 166, 174, 175, 183, 186, 189, 220, 221, 228, 230, 232, 235, 236, 237, 247, 252, 265, 266, 267, 271, 290], "q = (1/2, 1/2, 0)": [27, 58, 92, 96, 103, 104, 107, 110, 113, 116, 118, 128, 128, 137, 138, 142, 146, 147, 152, 156, 163, 166, 173, 175, 183, 183, 191, 221, 221, 227, 230, 231, 235, 243, 245, 248, 249, 250, 259, 273, 275, 291], "q = (0, 0, 1/2)": [29, 38, 40, 48, 57, 57, 65, 71, 82, 93, 96, 104, 107, 111, 124, 127, 138, 143, 144, 144, 148, 163, 168, 169, 181, 186, 203, 223, 225, 230, 230, 235, 236, 240, 256, 257, 271, 272, 276, 284, 290, 296], "q = (1, 0, 1/2)": [31, 41, 46, 48, 53, 69, 71, 72, 72, 77, 85, 111, 114, 118, 122, 134, 138, 140, 143, 144, 155, 160, 164, 166, 177, 186, 198, 224, 224, 231, 233, 234, 236, 247, 256, 261, 264, 276, 277, 285, 288, 288], "q = (1, 0, 0)": [33, 44, 44, 45, 54, 60, 67, 74, 85, 87, 94, 105, 106, 114, 119, 127, 134, 140, 144, 149, 155, 159, 163, 168, 178, 186, 205, 223, 229, 231, 232, 236, 240, 240, 251, 251, 271, 276, 282, 286, 288, 291]}, "dispersion_cm-1": {"(ζ, 0, 0)": {"ζ = 0": [0, 0, 0, 44, 52, 68, 71, 73, 87, 92, 103, 107, 108, 114, 122, 125, 136, 142, 143, 144, 160, 164, 164, 168, 179, 182, 198, 224, 229, 230, 230, 234, 239, 241, 242, 250, 266, 273, 276, 286, 287, 295], "ζ = 1/2*": [21, 24, 37, 48, 52, 62, 68, 71, 88, 90, 103, 106, 106, 114, 117, 127, 134, 141, 144, 148, 154, 163, 163, 167, 178, 186, 201, 223, 229, 230, 231, 236, 237, 242, 246, 251, 270, 275, 276, 285, 288, 294], "ζ = 1": [33, 44, 44, 45, 54, 60, 67, 74, 85, 87, 94, 105, 106, 114, 119, 127, 134, 140, 144, 149, 155, 159, 163, 168, 178, 186, 205, 223, 229, 231, 232, 236, 240, 240, 251, 251, 271, 276, 282, 286, 288, 291]}, "(0, ζ, 0)": {"ζ = 0": [0, 0, 0, 44, 52, 68, 71, 73, 87, 92, 103, 107, 108, 114, 122, 125, 136, 142, 143, 144, 160, 164, 164, 168, 179, 182, 198, 224, 229, 230, 230, 234, 239, 241, 242, 250, 266, 273, 276, 286, 287, 295], "ζ = 1/2*": [27, 58, 92, 96, 103, 106, 106, 110, 114, 115, 118, 126, 131, 136, 139, 142, 145, 147, 153, 155, 164, 165, 173, 176, 179, 187, 190, 221, 221, 228, 228, 232, 235, 241, 246, 248, 249, 250, 261, 268, 278, 291], "ζ = 1": [33, 44, 44, 45, 54, 60, 67, 74, 85, 87, 94, 105, 106, 114, 119, 127, 134, 140, 144, 149, 155, 159, 163, 168, 178, 186, 205, 223, 229, 231, 232, 236, 240, 240, 251, 251, 271, 276, 282, 286, 288, 291]}, "(0, 0, ζ)": {"ζ = 0": [0, 0, 0, 44, 52, 68, 71, 73, 87, 92, 103, 107, 108, 114, 122, 125, 136, 142, 143, 144, 160, 164, 164, 168, 179, 182, 198, 224, 229, 230, 230, 234, 239, 241, 242, 250, 266, 273, 276, 286, 287, 295], "ζ = 1/4*": [19, 23, 39, 43, 51, 63, 66, 70, 90, 94, 98, 105, 109, 110, 123, 127, 136, 143, 143, 144, 153, 164, 167, 170, 180, 184, 200, 224, 226, 230, 234, 234, 235, 240, 249, 254, 266, 273, 276, 285, 289, 295], "ζ = 1/2": [29, 38, 40, 48, 57, 57, 65, 71, 82, 93, 96, 104, 107, 111, 124, 127, 138, 143, 144, 144, 148, 163, 168, 169, 181, 186, 203, 223, 225, 230, 230, 235, 236, 240, 256, 257, 271, 272, 276, 284, 290, 296]}}, "density_of_states": {"bin_width_cm-1": 20, "percent_of_modes": [0, 2, 4, 5, 6, 11, 9, 12, 9, 5, 0, 14, 10, 8, 4]}, "mean_frequency_cm-1": 168, "mean_frequency_by_element_cm-1": {"Rb": 58, "Cr": 217, "Se": 152}, "debye_temperature_of_the_mean_frequency_K": 323, "widest_gap_cm-1": 15, "branch_groups": [{"branches": 27, "range_cm-1": [0, 205], "kinetic_energy_percent": {"Se": 75, "Cr": 14, "Rb": 11}}, {"branches": 15, "range_cm-1": [220, 296], "kinetic_energy_percent": {"Cr": 75, "Se": 25}}], "zero_point_energy_meV_per_atom": 31.3, "vibrational_free_energy_meV_per_atom": {"50 K": 31, "100 K": 27, "200 K": 8, "298 K": -22, "600 K": -157, "1000 K": -396}, "vibrational_entropy_J_per_K_mol_atoms": {"50 K": 3.7, "100 K": 11.5, "200 K": 24.7, "298 K": 33.8, "600 K": 50.6, "1000 K": 63.3}, "isochoric_heat_capacity_J_per_K_mol_atoms": {"50 K": 7.1, "100 K": 15.6, "200 K": 21.8, "298 K": 23.4, "600 K": 24.5, "1000 K": 24.8}, "isochoric_specific_heat_at_298_K_J_per_g_K": 0.335, "mean_on_site_force_constant_N_per_m": {"Rb": 20, "Cr": 157, "Se": 121}, "rms_displacement_along_one_axis_at_298_K_Å": {"Rb": 0.192, "Cr": 0.083, "Se": 0.086}, "rms_displacement_along_one_axis_at_0_K_Å": {"Rb": 0.062, "Cr": 0.043, "Se": 0.041}, "rms_displacement_by_axis_at_298_K_Å": {"Rb": {"a": 0.255, "b": 0.138, "c": 0.188}, "Cr": {"a": 0.084, "b": 0.079, "c": 0.085}, "Se": {"a": 0.086, "b": 0.082, "c": 0.089}}}, "structure": {"cell": {"a": 18.975, "b": 3.683, "c": 9.157, "beta": 105.06}, "sites": [["Rb", "2a", 0, 0, 0], ["Cr", "2d", 0, 0.5, 0.5], ["Cr", "4i", 0.1586, 0, 0.4777], ["Cr", "4i", 0.2046, 0, 0.8343], ["Se", "4i", 0.0758, 0, 0.6517], ["Se", "4i", 0.2614, 0, 0.3431], ["Se", "4i", 0.3291, 0, 0.0115], ["Se", "4i", 0.4143, 0, 0.6719]], "relaxed_in": "r²SCAN", "starting_structure": "a calculated one from the Materials Project"}, "ground_state": {"method": "r²SCAN", "program": "dft", "energy_above_hull_meV_per_atom": 0, "magnetic_order": "ferromagnetic"}, "notes_on_the_results": {"notes": ["No Born charges could be had, so the LO–TO splitting is left out near Γ, and the top of each band of modes may be too low. So may the highest frequency, and any gap between the bands may be too wide or not be real.", "The zone's boundary is listed only where a wave doubles the cell. The softest mode there has 100% of its kinetic energy on Rb, and moves the atoms mostly along a. Rb moves furthest.", "The forces are those of its calculated ferromagnetic order at 0 K.", "The remaining notes are on the crystal's structure and ground state.", "The gap depends on the magnetic order: on the k-points of the final runs in r²SCAN, an order with opposed spins at +2.3 meV per Cr has a gap about 0.4 eV wider than the given order's.", "Without a U, the gap in r²SCAN of a compound with moments on an open d shell can be several times too narrow."]}, "run_times": {"this_property": ["r²SCAN single point, 122 runs (spin-polarised): from 30 s (14 atoms, 192 k-points) to 4.6 min (28 atoms, 96 k-points) on 16 vCPUs (AMD EPYC), summing to 5.8 h.", "PBEsol+U single point, 12 runs (14 atoms, spin-polarised): from 11 s (25 k-points, light settings) to 40 s (36 k-points) on 4 vCPUs (AMD EPYC), summing to 4.6 min.", "PBEsol+U single point (14 atoms, 360 k-points, spin-polarised): 32 s on 16 vCPUs (AMD EPYC).", "PBEsol+U search for the lowest filling of the orbitals, 2 runs (14 atoms, 10 k-points, spin-polarised, light settings): 13 to 18 s each on 4 vCPUs (AMD EPYC).", "PBEsol+U relaxation, 2 runs (14 atoms, spin-polarised): 17 s (144 k-points, 2 steps) and 22 s (80 k-points, 5 steps) on 16 vCPUs (AMD EPYC).", "PBEsol+U single point with band energies, 4 runs (14 atoms, 360 k-points, spin-polarised): from 33 s (bands at 11 k-points) to 54 s (bands at 228 k-points) on 16 vCPUs (AMD EPYC), summing to 2.7 min.", "phonopy, phonon spectrum and thermal properties from given force constants (14 atoms): 2 s on 4 vCPUs (AMD EPYC).", "phonopy, phonon density of states from given force constants (14 atoms): 2 s on 4 vCPUs (AMD EPYC).", "phonopy, phonon dispersion from given force constants (14 atoms): 1 s on 4 vCPUs (AMD EPYC).", "Together these used 94 vCPU-hours."]}}